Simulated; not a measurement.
{"material": "amorphous SiO₂/largely crystalline HfO₂ with an oxide layer of 75% Ac and 25% Pb", "family": "dipole layers between amorphous silica and largely crystalline hafnia", "design": {"dopant": "Pb", "codopant": "Ac", "share": 75}, "added_cations_1e14_per_cm2": {"Ac": 5.44, "Pb": 1.81}, "method": "Learned potentials made this structure. NEP89 quenched the two films, and PET-MAD relaxed them, and then, with every mass set to 25 u, melted the middle of the stack at 5000 K, held it at 3200 K for 4.5 ps, cooled it to 1400 K in 9 ps and then to 100 K, and relaxed it. r²SCAN at 500 eV (PAW, Γ point, dipole correction) then relaxed it for up to 12 steps, towards 0.12 eV/Å. Atoms tagged 0 stayed where the potentials put them, and those tagged 2 moved as one body. The undoped stacks' and crystalline oxides' values were calculated beforehand in the DFT code, with the same PAW files. A threshold shift is the vacuum step of a blank, which is the same stack with a layer of HfO₂, less this stack's.", "check_against_measurements": "This method missed its check: for six elements, differences between mean shifts were 0.32 V off, where 0.25 was allowed and predicting no change gives 0.44. That supports a large change's direction, and not its size. The other quantities are unchecked. No measured shift was compared for Ac. No measured shift was compared for Pb.", "limits": "There is no silicon channel, gate metal or fixed charge, and the layer was put at the interface by hand. The potentials have no explicit long-range electrostatics. PET-MAD's energies favour large dipoles more than r²SCAN's do, so it probably exaggerates differences between layers. The slab's free faces can set its gap. The melt's height is fixed by an assumed volume for each oxide, which the added thickness mostly repeats.", "note": "This is one small glass. Its step scatters from glass to glass by 0.6 to 1.2 V, depending on the layer, so only the mean of many is a prediction. A state's shares are as the DFT code divides it among the atoms, and another division would give other shares.", "zero_of_the_shifts": "The blank only adds HfO₂ to HfO₂, which should shift nothing, yet its vacuum step lies 0.26 ± 0.05 V from that of the stack with no layer, for an unknown cause. So the zero of these shifts is unsure by about that much, and those from the blank were mostly more negative than the measured ones.", "threshold_shift_of_all_cells_V": {"mean": -0.815, "standard_error": 0.072, "cells": 127, "mean_from_the_stack_with_no_layer": -0.549}, "r2SCAN": {"vacuum_step_hafnia_less_silica_eV": -0.345, "slab_gap_eV": 3.905, "highest_filled_state_shares": {"O": 0.95, "Si": 0.0, "Hf": 0.04, "Ac": 0.0, "Pb": 0.01}, "lowest_empty_state_shares": {"O": 0.61, "Si": 0.21, "Hf": 0.01, "Ac": 0.09, "Pb": 0.07}, "threshold_shift_V": -1.272, "largest_force_left_eV_per_angstrom": 0.091, "dopants": {"Ac": {"effective_coordination_number": 5.19, "oxygen_bond_angstrom": 2.514, "share_of_its_oxygens_on_Si": 0.41, "share_of_its_oxygens_on_Hf": 0.68}, "Pb": {"effective_coordination_number": 3.36, "oxygen_bond_angstrom": 2.323, "share_of_its_oxygens_on_Si": 0.22, "share_of_its_oxygens_on_Hf": 0.78}}, "Si_O_Si_bridges": 41, "oxygens_on_one_Si": 14, "O_O_bonds": 0}, "structure_from_the_learned_potentials": {"cell_angstrom": [10.5, 10.5, 30.0], "elements": "O O O O Si O Si O O O O O Si O O Si Si Si O Si Si O O O Si O Si O O Si O O O Si O O O O O Si Si O O Si O O O O O Si Si O O O O O O Si Si O Si O O O Si Si O O Si O O Si O O Hf Hf O O O O O O O O O Hf Hf O Hf O Hf Hf Hf Hf O O Hf O Hf O O O O O O O O Hf Hf O Hf Hf Hf O O O Hf O O O O O O Hf O Hf O O O O O O Hf Hf O O O Hf O O O O Hf Hf O O O Ac O O O O O Ac Ac O Ac O Ac O Pb Pb Ac", "tags": "1011000011011110101110010000111011011111000100010111010000001110010100101121121211222112121112222122121112122222112222212112111112122121111222121111111111111111111", "positions_angstrom": [[4.269, 8.967, 9.633], [8.443, 6.073, 7.872], [7.812, 3.924, 13.977], [5.129, 10.253, 11.99], [9.724, 2.888, 8.354], [2.887, 0.908, 8.058], [4.263, 3.494, 7.026], [10.034, 6.24, 5.862], [0.922, 9.295, 10.042], [5.178, 3.352, 14.439], [4.219, 4.968, 6.359], [7.525, 8.328, 20.819], [3.618, 1.737, 9.248], [1.999, 5.222, 17.186], [0.171, 7.908, 12.11], [7.697, 0.242, 5.883], [2.059, 0.956, 11.924], [8.454, 5.959, 6.239], [8.507, 1.175, 12.189], [2.818, 5.833, 15.878], [8.756, 6.06, 17.262], [3.634, 6.554, 8.221], [2.22, 6.694, 6.056], [0.479, 1.289, 11.873], [1.938, 1.7, 6.972], [7.77, 4.581, 5.649], [6.352, 8.117, 6.143], [4.83, 7.526, 5.999], [7.531, 5.096, 9.952], [5.248, 10.059, 10.387], [9.58, 3.506, 11.965], [3.028, 2.708, 6.27], [8.923, 8.821, 9.068], [8.944, 5.513, 9.27], [8.655, 2.882, 7.166], [9.387, 1.993, 9.718], [10.107, 6.051, 16.345], [5.993, 4.83, 11.977], [2.725, 1.64, 10.623], [9.588, 1.996, 11.335], [7.491, 9.409, 8.526], [9.236, 10.458, 5.44], [0.541, 7.594, 7.957], [1.497, 8.478, 11.297], [6.641, 9.567, 5.411], [3.904, 3.24, 8.618], [10.012, 4.357, 8.988], [6.767, 9.747, 9.926], [6.643, 8.289, 7.726], [3.948, 7.362, 9.673], [9.306, 4.247, 13.412], [2.634, 7.402, 10.768], [7.672, 0.173, 7.517], [7.709, 6.996, 11.731], [0.144, 10.117, 7.724], [0.609, 8.67, 5.556], [5.844, 3.1, 6.855], [0.024, 8.908, 8.805], [0.727, 7.261, 6.357], [7.322, 1.73, 5.331], [9.393, 6.843, 11.825], [2.665, 1.543, 13.315], [5.308, 6.707, 10.317], [1.306, 0.767, 5.799], [0.179, 10.134, 6.094], [6.593, 5.932, 10.981], [0.671, 2.4, 7.772], [9.564, 5.815, 13.059], [3.73, 6.478, 6.623], [7.495, 7.1, 5.597], [4.999, 1.028, 9.681], [7.357, 3.101, 6.238], [0.208, 3.454, 18.632], [10.406, 1.9, 20.89], [7.436, 7.118, 24.241], [0.159, 3.985, 16.609], [5.373, 8.666, 15.858], [8.584, 1.868, 24.669], [7.414, 5.793, 20.295], [8.91, 3.619, 22.856], [4.397, 6.656, 18.804], [2.569, 4.324, 19.971], [3.333, 5.364, 24.666], [0.936, 3.615, 22.663], [0.897, 8.867, 24.621], [3.866, 0.161, 20.15], [0.699, 10.461, 20.445], [8.585, 8.866, 24.669], [6.488, 4.0, 20.555], [6.184, 3.62, 22.656], [3.746, 4.732, 18.498], [2.911, 1.259, 17.437], [9.219, 1.99, 18.755], [7.436, 3.618, 24.242], [3.339, 8.871, 24.665], [6.143, 8.869, 24.61], [4.775, 8.87, 23.136], [10.165, 5.372, 20.973], [10.027, 8.868, 23.147], [3.338, 1.868, 24.665], [2.488, 7.401, 15.656], [3.655, 3.618, 22.848], [2.079, 10.171, 16.454], [10.114, 8.818, 20.989], [4.47, 0.31, 18.311], [3.66, 7.118, 22.856], [9.494, 2.24, 16.701], [4.775, 1.87, 23.135], [7.439, 0.116, 24.242], [0.894, 1.869, 24.624], [10.027, 1.869, 23.148], [2.189, 3.616, 24.246], [5.527, 7.214, 17.163], [9.683, 9.516, 15.999], [8.908, 7.121, 22.85], [6.139, 5.369, 24.613], [2.189, 7.118, 24.246], [6.186, 7.116, 22.654], [0.938, 7.121, 22.662], [8.557, 4.466, 17.469], [3.659, 0.121, 22.849], [3.84, 3.109, 17.089], [4.163, 1.103, 15.551], [2.193, 0.117, 24.247], [2.234, 1.343, 19.387], [5.781, 7.245, 20.413], [4.912, 1.698, 20.98], [7.425, 1.293, 17.996], [1.589, 2.436, 16.072], [0.891, 5.372, 24.614], [4.864, 9.014, 20.964], [8.581, 5.371, 24.665], [4.772, 5.367, 23.138], [0.815, 3.779, 20.535], [6.143, 1.871, 24.609], [5.634, 4.018, 18.749], [9.224, 7.085, 18.49], [3.25, 2.856, 14.881], [6.339, 8.289, 18.579], [8.912, 0.118, 22.856], [0.937, 0.117, 22.666], [6.186, 0.117, 22.656], [9.019, 7.094, 20.52], [10.023, 5.371, 23.141], [10.31, 3.683, 14.543], [4.381, 5.664, 16.413], [9.985, 0.104, 18.833], [9.956, 1.028, 14.754], [7.998, 2.828, 20.097], [4.99, 5.411, 21.052], [7.372, 6.62, 16.605], [7.426, 0.974, 14.952], [9.768, 6.453, 10.3], [6.377, 1.735, 12.946], [3.561, 9.55, 14.618], [2.668, 4.804, 14.652], [0.78, 8.395, 17.33], [2.21, 9.374, 19.877], [7.452, 9.789, 16.829], [2.153, 9.76, 12.165], [7.179, 0.053, 20.659], [6.062, 5.43, 14.027], [6.537, 3.002, 16.661]]}, "structure_after_r2SCAN": {"cell_angstrom": [10.5, 10.5, 30.0], "elements": "O O O O Si O Si O O O O O Si O O Si Si Si O Si Si O O O Si O Si O O Si O O O Si O O O O O Si Si O O Si O O O O O Si Si O O O O O O Si Si O Si O O O Si Si O O Si O O Si O O Hf Hf O O O O O O O O O Hf Hf O Hf O Hf Hf Hf Hf O O Hf O Hf O O O O O O O O Hf Hf O Hf Hf Hf O O O Hf O O O O O O Hf O Hf O O O O O O Hf Hf O O O Hf O O O O Hf Hf O O O Ac O O O O O Ac Ac O Ac O Ac O Pb Pb Ac", "tags": "1011000011011110101110010000111011011111000100010111010000001110010100101121121211222112121112222122121112122222112222212112111112122121111222121111111111111111111", "positions_angstrom": [[4.222, 8.971, 9.536], [8.443, 6.073, 7.872], [7.762, 3.844, 13.795], [5.027, 10.14, 11.921], [9.724, 2.888, 8.354], [2.887, 0.908, 8.058], [4.263, 3.494, 7.026], [10.034, 6.24, 5.862], [0.937, 9.259, 10.025], [5.137, 3.243, 14.319], [4.219, 4.968, 6.359], [7.524, 8.028, 20.634], [3.635, 1.731, 9.238], [1.95, 5.056, 17.037], [0.155, 7.874, 12.093], [7.697, 0.242, 5.883], [2.043, 0.901, 11.856], [8.454, 5.959, 6.239], [8.513, 1.098, 12.101], [2.778, 5.637, 15.722], [8.721, 5.863, 17.027], [3.634, 6.554, 8.221], [2.22, 6.694, 6.056], [0.474, 1.21, 11.715], [1.938, 1.7, 6.972], [7.77, 4.581, 5.649], [6.352, 8.117, 6.143], [4.83, 7.526, 5.999], [7.522, 5.09, 9.933], [5.21, 10.02, 10.334], [9.573, 3.457, 11.822], [3.028, 2.708, 6.27], [8.924, 8.828, 9.056], [8.937, 5.505, 9.272], [8.655, 2.882, 7.166], [9.349, 1.946, 9.641], [10.074, 5.845, 16.119], [5.892, 4.821, 11.866], [2.75, 1.622, 10.597], [9.571, 1.931, 11.258], [7.491, 9.409, 8.526], [9.236, 10.458, 5.44], [0.541, 7.594, 7.957], [1.482, 8.424, 11.278], [6.641, 9.567, 5.411], [3.904, 3.24, 8.618], [10.012, 4.357, 8.988], [6.743, 9.718, 9.911], [6.643, 8.289, 7.726], [3.945, 7.365, 9.658], [9.278, 4.139, 13.296], [2.637, 7.367, 10.747], [7.672, 0.173, 7.517], [7.705, 6.967, 11.72], [0.144, 10.117, 7.724], [0.609, 8.67, 5.556], [5.844, 3.1, 6.855], [0.024, 8.908, 8.805], [0.727, 7.261, 6.357], [7.322, 1.73, 5.331], [9.383, 6.797, 11.818], [2.602, 1.469, 13.246], [5.332, 6.77, 10.277], [1.306, 0.767, 5.799], [0.179, 10.134, 6.094], [6.576, 5.934, 10.957], [0.671, 2.4, 7.772], [9.575, 5.718, 12.99], [3.73, 6.478, 6.623], [7.495, 7.1, 5.597], [5.017, 1.012, 9.64], [7.357, 3.101, 6.238], [0.158, 3.199, 18.458], [10.398, 1.588, 20.693], [7.446, 6.82, 24.035], [0.104, 3.773, 16.463], [5.338, 8.427, 15.691], [8.594, 1.57, 24.462], [7.41, 5.496, 20.084], [8.92, 3.322, 22.65], [4.389, 6.395, 18.635], [2.529, 4.065, 19.786], [3.344, 5.066, 24.46], [0.946, 3.317, 22.457], [0.907, 8.57, 24.415], [3.86, -0.109, 19.956], [0.698, 10.152, 20.241], [8.596, 8.568, 24.463], [6.47, 3.699, 20.352], [6.195, 3.322, 22.45], [3.726, 4.485, 18.333], [2.887, 1.008, 17.261], [9.216, 1.666, 18.577], [7.447, 3.32, 24.036], [3.35, 8.574, 24.459], [6.154, 8.572, 24.404], [4.786, 8.572, 22.929], [10.157, 5.08, 20.779], [10.038, 8.571, 22.94], [3.349, 1.571, 24.458], [2.508, 7.209, 15.468], [3.666, 3.32, 22.642], [2.012, 9.994, 16.239], [10.114, 8.51, 20.786], [4.435, 0.042, 18.124], [3.67, 6.821, 22.65], [9.429, 2.021, 16.552], [4.786, 1.572, 22.929], [7.449, -0.181, 24.036], [0.905, 1.572, 24.417], [10.037, 1.571, 22.942], [2.199, 3.319, 24.039], [5.489, 6.988, 16.989], [9.676, 9.224, 15.702], [8.919, 6.823, 22.644], [6.149, 5.071, 24.407], [2.199, 6.82, 24.04], [6.196, 6.819, 22.448], [0.948, 6.823, 22.456], [8.516, 4.279, 17.245], [3.669, -0.177, 22.642], [3.754, 2.89, 16.944], [4.143, 0.932, 15.416], [2.204, -0.18, 24.041], [2.232, 1.078, 19.239], [5.778, 6.963, 20.21], [4.926, 1.432, 20.784], [7.43, 0.95, 17.873], [1.522, 2.234, 15.928], [0.902, 5.075, 24.408], [4.865, 8.728, 20.768], [8.592, 5.073, 24.459], [4.783, 5.07, 22.931], [0.792, 3.48, 20.334], [6.153, 1.573, 24.403], [5.59, 3.722, 18.572], [9.194, 6.856, 18.276], [3.223, 2.71, 14.808], [6.324, 8.03, 18.407], [8.922, -0.18, 22.65], [0.948, -0.181, 22.46], [6.197, -0.18, 22.45], [9.012, 6.795, 20.302], [10.033, 5.074, 22.935], [10.256, 3.495, 14.396], [4.34, 5.421, 16.249], [10.02, -0.209, 18.614], [10.036, 0.813, 14.612], [7.997, 2.561, 19.899], [4.984, 5.12, 20.856], [7.349, 6.455, 16.381], [7.383, 0.829, 14.831], [9.76, 6.461, 10.278], [6.35, 1.653, 12.852], [3.576, 9.374, 14.447], [2.586, 4.625, 14.491], [0.752, 8.122, 17.095], [2.226, 9.092, 19.693], [7.466, 9.51, 16.565], [2.13, 9.712, 12.113], [7.167, -0.257, 20.405], [5.998, 5.306, 13.962], [6.56, 2.693, 16.505]]}, "run_times": ["melt and quench of 2 cells with the learned potential PET-MAD, 64 runs (163 atoms): 2,033 to 6,212 s each on 4 vCPUs (AMD EPYC, Intel Xeon).", "r²SCAN relaxation, 128 runs (163 atoms): 341 to 1,994 s each on 16 vCPUs (AMD EPYC, Intel Xeon).", "HSE06 single point, 4 runs (163 atoms): 802 to 1,280 s each on 16 vCPUs (AMD EPYC, Intel Xeon)."]}